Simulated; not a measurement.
{"formula": "MgSn2O3", "space_group": "Pnma", "property": "point defect", "of": {"defect": "interstitial Sn"}, "method": {"name": "HSE06 supercell at one k-point, with the atoms held where r²SCAN left them after a search in PBEsol, and corrected for its size", "program": "VASP 6.6.1, with our DFT code for the band gap and the permittivities, and pydefect 0.10.1 for the correction"}, "notes": ["Charges from +4 to 0 were calculated, in a supercell of 96 atoms whose images lie 9.6 Å apart. There, at one mean-value k-point, away from Γ, VASP relaxed 20 defect structures with PBEsol, and then, with r²SCAN, the best at each charge that the defect held. A relaxation stops, often at its first step in the second functional, once it is predicted to gain under 4 meV more in the first or 8 meV in the second, and that gain is counted. One that runs out of steps may have up to 50 meV left. The size correction (after Kumagai and Oba) uses a static permittivity of 12 to 20 by axis.", "Only its likeliest places were calculated, so a lower one may have been missed. Only the nearest neighbours are listed, so longer bonds may be left out.", "The remaining notes are on the crystal's structure and ground state.", "The gap in r²SCAN is typically 20 to 30% too narrow, by our tests."], "caution": "Some of these results are doubtful; see the notes after them.", "values": {"host_band_gap_eV": 1.62, "stable_charges": [2, 0], "further_charges_may_be_stable": true, "transition_levels": [{"charges": "+2/0", "above_valence_band_eV": 0.84, "below_conduction_band_eV": 0.78}]}, "structure": {"cell": {"a": 6.298, "b": 3.62, "c": 16.485}, "sites": [["Mg", "4c", 0.2205, 0.25, 0.1681], ["Sn", "4c", 0.2677, 0.25, 0.5037], ["Sn", "4c", 0.3571, 0.25, 0.8326], ["O", "4c", 0.0409, 0.25, 0.2675], ["O", "4c", 0.088, 0.25, 0.0513], ["O", "4c", 0.1771, 0.25, 0.6346]], "relaxed_in": "r²SCAN", "starting_structure": "a calculated one from the Open Quantum Materials Database"}, "ground_state": {"method": "r²SCAN", "program": "our DFT code", "energy_above_hull_meV_per_atom": 101, "magnetic_order": "none"}, "notes_on_the_results": {"notes": ["VASP then ran HSE06 on five of the defect's structures and on the perfect cell, with the atoms held. Those are the states that were stable in r²SCAN or might become so, and the hybrid hasn't tested any other charge. The valence-band top is the perfect cell's highest level, moved by r²SCAN's step from its k-point to the true top, and the gap of 1.6 eV is HSE06's by our DFT code. These values leave out spin–orbit coupling, which hardly changes the ground state's gap.", "As the Fermi level rises through the gap, the defect's charge goes from +2 to 0. (+2/0) lies 0.84 eV above the valence-band top and 0.78 eV below the conduction-band bottom. It takes more than one electron at once (negative U), and there the charge +1 lies 0.17 eV higher. No negative state was found to be stable in the gap.", "Counting from the valence-band top, the study from r²SCAN's energies, in the same gap, has (+2/0) at 0.78 eV.", "At a charge of +2, it has 3 O at 2.12 to 2.32 Å, and one O atom has moved 1.2 Å away from it. At a charge of 0, it has 2 O at 2.08 to 2.18 Å, and 2 O atoms have moved 1.0 to 1.2 Å off their sites.", "No run was made at a negative charge, since the search stops where PBEsol shows no level of the defect's own for more electrons, so such a state isn't ruled out."], "on_the_method": {"known_error": "This sort of defect wasn't checked systematically, but donors' levels deeper than 0.1 eV were 0.3 eV from measured ones on average, and anion vacancies' 0.5 eV."}}, "run_times": {"this_property": ["Our DFT code, r²SCAN single point (24 atoms, 30 k-points): 14 s on 4 vCPUs (AMD EPYC).", "Our DFT code, HSE06 single point with band energies (24 atoms, 64 k-points, bands at 1 k-point): 2.7 min on 32 vCPUs (AMD EPYC).", "Our DFT code, r²SCAN single point with band energies (24 atoms, 64 k-points, bands at 4 k-points): 30 s on 4 vCPUs (AMD EPYC).", "Our DFT code, r²SCAN DFPT Γ-point phonons, permittivity and Born charges with their ground state (24 atoms, 48 k-points, 231-point k-mesh for the density and further k-points of its own for the field's response): 4.8 min on 16 vCPUs (AMD EPYC).", "pydefect, finite-size charge corrections, 22 runs: 2 to 3 s each on 4 vCPUs, summing to 55 s.", "Its runs, timed or not, include those on the perfect crystal, and the semilocal search for the defect's structures."]}}